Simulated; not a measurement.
{"formula": "C10H8Cl4N2Re", "space_group": "Pc", "property": "orbital make-up of the electronic states", "method": {"name": "r²SCAN+rVV10, with Löwdin's projections of the states", "program": "our DFT code", "known_error": "In our tests on 61 crystals, our DFT code and VASP agreed within 0.05 eV on a centre and 1 point on a share nine times in ten, but another choice of orbitals often changes a share by 10 to 60% of itself, and typically moves a centre by 0.1 eV, or by 0.3 for an early metal's d and 0.7 for a metal's p."}, "notes": ["Our DFT code projects the states on free atoms' orbitals, made orthogonal by Löwdin's method, and our own script averages over energy, so counts and shares are approximate.", "A shell's centre is the mean energy of the middle 80% of its filled states, over all its element's atoms, and its marks are the means around their 10% and 90% points. Its count includes its share of the bonds, so a formally empty shell has one too.", "What a shell has below the lowest energy that is counted, as in the 2s bands of N, O and F, is left out, so its count can be short.", "Energies are from the valence-band top, and states are counted down to −12 eV. A shell may have gaps between its marks, so its centre is a mean and needn't be a level. Weight in a distant band can pull a mark far out, and the centre too.", "The shares of the highest filled and the lowest empty state are means over any states that are degenerate with them. Those within 0.3 eV can differ, since a flatter band nearby can outweigh that state.", "The rest of the states lies in shells that aren't named, such as most elements' outer s, or in no orbital, as between the atoms. Most metals' empty p shells aren't projected on, so their neighbours' counts and shares take in part of that weight.", "These states are calculated without spin–orbit coupling, which would split Re 5d.", "The remaining notes are on the crystal's structure and ground state.", "Without a U, the gap in r²SCAN+rVV10 of a compound with moments on an open d shell can be several times too narrow.", "With spin–orbit coupling a gap in r²SCAN+rVV10 is usually too narrow, so it needn't be nearer the real one than the gap without.", "The magnetic orders were compared without spin–orbit coupling, which is strong on Re, and can change which is lowest.", "r²SCAN+rVV10 can choose the wrong magnetic order, or give one to a crystal that really has none."], "caution": "The crystal's structure or ground state is in some doubt; see the notes after the results.", "structure": {"cell": {"a": 8.159, "b": 6.658, "c": 12.797, "beta": 113.38}, "sites": [["N", "2a", 0, 0.0367, 0], ["N", "2a", 0.0024, 0.3759, 0.8945], ["H", "2a", 0.1502, 0.3995, 0.3618], ["H", "2a", 0.1435, 0.1916, 0.606], ["H", "2a", 0.5543, 0.3501, 0.7995], ["H", "2a", 0.5522, 0.0808, 0.8759], ["H", "2a", 0.5719, 0.2334, 0.4811], ["H", "2a", 0.581, 0.3279, 0.2126], ["H", "2a", 0.8757, 0.3751, 0.5999], ["H", "2a", 0.886, 0.2014, 0.2411], ["Re", "2a", 0.2222, 0.2021, 1.0012], ["C", "2a", 0.0107, 0.1357, 0.5569], ["C", "2a", 0.0165, 0.4502, 0.3454], ["C", "2a", 0.6815, 0.0188, 0.9276], ["C", "2a", 0.6845, 0.4072, 0.8115], ["C", "2a", 0.6928, 0.1584, 0.4869], ["C", "2a", 0.6994, 0.4123, 0.2621], ["C", "2a", 0.8382, 0.3032, 0.8778], ["C", "2a", 0.8368, 0.1148, 0.9356], ["C", "2a", 0.8598, 0.2364, 0.5526], ["C", "2a", 0.8675, 0.3412, 0.2782], ["Cl", "2a", 0.2032, 0.0224, 0.8397], ["Cl", "2a", 0.2155, 0.389, 0.1549], ["Cl", "2a", 0.4328, 0.02, 0.6228], ["Cl", "2a", 0.4367, 0.4139, 0.9826]], "relaxed_in": "r²SCAN+rVV10", "starting_structure": "a measured one from the Crystallography Open Database"}, "values": {"filled_shells": {"N 2p": {"electrons_per_atom": 3.4, "centre_eV": -5.69, "lower_mark_eV": -9.7, "upper_mark_eV": -2.4}, "H 1s": {"electrons_per_atom": 0.6, "centre_eV": -6.16, "lower_mark_eV": -9.5, "upper_mark_eV": -3.8}, "Re 5d": {"electrons_per_atom": 4.9, "centre_eV": -2.91, "lower_mark_eV": -5.8, "upper_mark_eV": -0.1}, "C 2p": {"electrons_per_atom": 2.6, "centre_eV": -5.28, "lower_mark_eV": -9.2, "upper_mark_eV": -2.0}, "Cl 3p": {"electrons_per_atom": 5.4, "centre_eV": -2.53, "lower_mark_eV": -4.4, "upper_mark_eV": -1.1}}, "shares_within_0.3_eV_of_the_valence_band_top_percent": {"Re 5d": 51, "Cl 3p": 41, "C 2p": 6, "N 2p": 1, "the rest": 1}, "shares_within_0.3_eV_of_the_conduction_band_bottom_percent": {"Re 5d": 41, "C 2p": 35, "Cl 3p": 15, "N 2p": 7, "the rest": 2}, "shares_of_the_highest_filled_state_percent": {"Re 5d": 51, "Cl 3p": 41, "C 2p": 6, "N 2p": 1, "the rest": 1}, "shares_of_the_lowest_empty_state_percent": {"Re 5d": 40, "C 2p": 36, "Cl 3p": 14, "N 2p": 7, "the rest": 2}}, "ground_state": {"method": "r²SCAN+rVV10", "program": "our DFT code", "energy_above_hull_meV_per_atom": 215, "magnetic_order": "antiferromagnetic"}, "notes_on_the_results": {"notes": ["The remaining notes are on the crystal's structure and ground state.", "The ground state's band edges weren't searched for again with spin–orbit coupling, so its gap with that may be too wide."]}, "run_times": {"this_property": ["Our DFT code, r²SCAN+rVV10 single point with density of states (100 atoms, 3×3×3 k-mesh, 180-point k-mesh for the density of states, spin-polarised): 38 min on 16 vCPUs (Intel Xeon)."]}}